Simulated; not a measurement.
{"formula": "ScInAl2", "space_group": "P4/mmm", "property": "Bader charges", "method": {"name": "r²SCAN, with Bader's analysis of the density", "program": "our DFT code", "known_error": "In our tests on over 100 crystals, our DFT code's and VASP's mean charges of an element differed by 0.01 e in the median, and by about 0.3 e at most, in perchlorates, where our DFT code's match a calculation with all the electrons."}, "notes": ["A Bader charge is not an oxidation state: in a salt it's usually smaller, and in an alloy it also counts how the atoms share the space.", "Our own script averages the atoms' charges, and gives any maximum of the density on a bond between two like atoms of a non-metal or metalloid to those atoms.", "Electrons between the atoms, as in an electride, count as an atom's unless the density has a maximum there."], "values": {"mean_charges_e": {"Sc": 1.31, "In": -0.92, "Al": -0.19}, "mean_basin_volumes_Å3": {"Sc": 12.0, "In": 25.2, "Al": 19.0}}, "structure": {"cell": {"a": 4.233, "c": 4.194}, "sites": [["Sc", "1a", 0, 0, 0], ["In", "1c", 0.5, 0.5, 0], ["Al", "2e", 0, 0.5, 0.5]], "relaxed_in": "r²SCAN", "starting_structure": "a calculated one from the Alexandria database"}, "ground_state": {"method": "r²SCAN", "program": "our DFT code", "energy_above_hull_meV_per_atom": 55, "magnetic_order": "none"}, "run_times": {"this_property": ["Our DFT code, r²SCAN single point with Bader charges (4 atoms, 2,662 k-points): 12 s on 4 vCPUs (Intel Xeon)."]}}